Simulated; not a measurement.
{"formula": "KSbCl6", "space_group": "C2/c", "property": "Bader charges", "method": {"name": "r²SCAN+rVV10, with Bader's analysis of the density", "program": "our DFT code", "known_error": "In our tests on over 100 crystals, our DFT code's and VASP's mean charges of an element differed by 0.01 e in the median, and by about 0.3 e at most, in perchlorates, where our DFT code's match a calculation with all the electrons."}, "notes": ["A Bader charge is not an oxidation state: in a salt it's usually smaller, and in an alloy it also counts how the atoms share the space.", "Our own script averages the atoms' charges, and gives any maximum of the density on a bond between two like atoms of a non-metal or metalloid to those atoms.", "The values leave out spin–orbit coupling.", "The remaining notes are on the crystal's structure and ground state.", "The gap of a halide in r²SCAN+rVV10 is typically 25 to 35% too narrow, by our tests."], "caution": "The crystal's structure or ground state is in some doubt; see the notes after the results.", "values": {"mean_charges_e": {"K": 0.87, "Sb": 2.36, "Cl": -0.54}, "mean_basin_volumes_Å3": {"K": 20.4, "Sb": 12.2, "Cl": 31.7}}, "structure": {"cell": {"a": 9.74, "b": 9.008, "c": 10.451, "beta": 90.98}, "sites": [["K", "4e", 0, 0.5242, 0.25], ["Sb", "4c", 0.25, 0.25, 0], ["Cl", "8f", 0.0188, 0.1922, 0.9422], ["Cl", "8f", 0.1962, 0.2286, 0.2223], ["Cl", "8f", 0.1938, 0.4906, 0.5025]], "relaxed_in": "r²SCAN+rVV10", "starting_structure": "a calculated one from the Alexandria database"}, "ground_state": {"method": "r²SCAN+rVV10", "program": "our DFT code", "energy_above_hull_meV_per_atom": 0, "magnetic_order": "none"}, "notes_on_the_results": {"notes": ["The basins leave out 3% of the cell, where the density is under 0.001 electrons per bohr³.", "The remaining notes are on the crystal's structure and ground state.", "The crystal's relaxation moved far from the starting structure."]}, "run_times": {"this_property": ["Our DFT code, r²SCAN+rVV10 single point with Bader charges (16 atoms, 96 k-points): 11 s on 16 vCPUs (AMD EPYC)."]}}